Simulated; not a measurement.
{"formula": "Sr2MgIr", "space_group": "R3m", "property": "electric field gradients and quadrupole couplings", "method": {"name": "r²SCAN+rVV10", "program": "dft", "known_error": "These runs use's own PAW data, which differ from the ground state's."}, "notes": ["The gradients are for atoms at rest. Vzz is the tensor's principal value of largest size. A coupling is the size of eQVzz/h, for the isotope's tabulated quadrupole moment Q (Stone, IAEA, INDC(NDS)-0833, 2021). A site's number counts its element's sites in the structure's order.", "Spin–orbit coupling is left out, which can move the gradients at and beside Ir. In our tests it moved some heavy elements' by next to nothing, and Bi's in Bi₂Se₃ by over half."], "caution": "Some of these results are doubtful; see the notes after them.", "structure": {"cell": {"a": 4.485, "c": 23.562}, "sites": [["Sr", "3a", 0, 0, 0], ["Sr", "3a", 0, 0, 0.1693], ["Mg", "3a", 0, 0, 0.4179], ["Ir", "3a", 0, 0, 0.7516]], "relaxed_in": "r²SCAN+rVV10", "starting_structure": "a calculated one from the Alexandria database"}, "values": {"sites": {"Sr1": {"Vzz_1e21_V_per_m2": 0.52, "asymmetry": 0.0, "isotope": "87Sr", "quadrupole_coupling_size_MHz": 3.8, "highest_NQR_line_MHz": 0.634}, "Sr2": {"Vzz_1e21_V_per_m2": 0.62, "asymmetry": 0.0, "isotope": "87Sr", "quadrupole_coupling_size_MHz": 4.59, "highest_NQR_line_MHz": 0.765}, "Mg": {"Vzz_1e21_V_per_m2": 2.5, "asymmetry": 0.0, "isotope": "25Mg", "quadrupole_coupling_size_MHz": 12.0, "highest_NQR_line_MHz": 3.6}, "Ir": {"Vzz_1e21_V_per_m2": 6.61, "asymmetry": 0.0, "Vzz_axis": "along c", "isotope": "191Ir", "quadrupole_coupling_size_MHz": 130, "highest_NQR_line_MHz": 65.2}}}, "ground_state": {"method": "r²SCAN+rVV10", "program": "dft", "energy_above_hull_meV_per_atom": 73, "magnetic_order": "none"}, "notes_on_the_results": {"notes": ["By Löwdin's projections in the DFT code, Ir's d orbitals hold 8.58 electrons, and dxy + dx²−y² − (dxz + dyz)/2 − dz² is +0.01, with z along the axis of Vzz. These counts move charge from anions to cations, so they compare only between sites with like neighbours, and to about 0.03 electron. A positive imbalance makes Vzz more positive, but uneven p orbitals, which aren't counted, often outweigh it.", "The gradient at Ir is less sure than the known error says.", "At Sr1, Sr2 and Mg, a coarser mesh of k-points may change the gradient by up to a quarter, or by 0.04 × 10²¹ V/m² where it is small."]}, "run_times": {"this_property": ["r²SCAN+rVV10 single point with electric field gradients (4 atoms, 8,000 k-points): 2.5 min on 4 vCPUs (Intel Xeon).", "r²SCAN+rVV10 single point with electric field gradients on a coarser k-mesh as a check (4 atoms, 2,916 k-points): 1.8 min on 4 vCPUs (Intel Xeon).", "r²SCAN+rVV10 single point (4 atoms, 1,728 k-points): 41 s on 4 vCPUs (AMD EPYC).", "Together these used 20 vCPU-minutes."]}}